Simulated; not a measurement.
{"formula": "RbAgMoCl6", "space_group": "P312", "property": "magnetic ground state among collinear orders", "method": {"name": "r²SCAN+U+rVV10 (U = 2.7 eV on Mo)", "program": "dft", "known_error": "On oxides and halides with a U in our tests, it told rightly whether a magnet has a net moment or is an antiferromagnet in 158 of 184, missed measured ordered moments by 0.3 μB on average, and gave an order to 10 of 11 that really have none. Its competing phases and elements may have used any of our builds. Put on one zero, their energies agreed within 0.13 meV per atom in nine of ten, but about one magnetic run in fifty ended in another state."}, "notes": ["The moments are spins alone, and a site's is that within a sphere whose radius is about 0.4 of its atom's shortest bond. That holds only a third to three quarters of a 4d or 5d ion's spin."], "caution": "Some of these results are doubtful; see the notes after them.", "structure": {"cell": {"a": 6.717, "c": 6.957}, "sites": [["Rb", "1a", 0, 0, 0], ["Ag", "1d", "1/3", "2/3", 0.5], ["Mo", "1f", "2/3", "1/3", 0.5], ["Cl", "6l", 0.3818, 0.0353, 0.7007]], "relaxed_in": "r²SCAN+U+rVV10 (U = 2.7 eV on Mo)", "starting_structure": "a calculated one from the Alexandria database"}, "values": {"magnetic_order": "ferromagnetic", "kind_of_order_is_decided_in_this_method": false, "net_moment_μB_per_formula_unit": 2.0, "magnetisation_T": 0.086, "site_moments_μB": {"Ag": -0.04, "Mo": 1.55}, "list_of_orders": [{"order": "spins opposed in none of the Mo–Mo pairs at 6.72 Å and all at 6.96 Å", "energy_meV_per_magnetic_atom": -0.1}, {"order": "spins opposed in none of the Mo–Mo pairs at 6.72 Å and half at 6.96 Å", "energy_meV_per_magnetic_atom": 0.0}, {"order": "parallel spins", "energy_meV_per_magnetic_atom": 0}, {"order": "spins opposed in 2/3 of the Mo–Mo pairs at 6.72 Å and all at 6.96 Å", "energy_meV_per_magnetic_atom": 2.1}]}, "ground_state": {"method": "r²SCAN+U+rVV10", "program": "dft", "energy_above_hull_meV_per_atom": 78}, "notes_on_the_results": {"notes": ["By their coarse meshes of k-points, the list's energies can be several meV off.", "The magnetic order is undecided, since the lowest states are too close to rank with confidence. One of them has opposed spins and no net moment, and the values are for another.", "No state is clearly lower than this one, of those found from six collinear starts. The list's distances and energies, per Mo, are from rougher runs with fewer k-points, on the structure relaxed from parallel spins. With the full k-points, and relaxed only where that promised a gain, the best other state lies 0.1 meV per Mo lower. That is so slight that parallel spins are shown by convention. The gap depends on the order: in r²SCAN+U+rVV10 and on the same k-points, another state, with opposed spins and no net moment, has a gap that is 0.06 eV wider. In the rougher runs, an opposed order at +2.1 meV per Mo has a gap in r²SCAN+U+rVV10 that is 0.27 eV wider than parallel spins'. The list leaves out further states, from +2.2 up.", "The electrons with a U may settle in several states, and this is the lowest that a search found in this cell.", "The gap in r²SCAN+U+rVV10 may be too narrow, but a U on Mo or W can also open a gap in a crystal that is really a metal."]}}